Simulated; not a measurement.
{"formula": "CrAsO4", "space_group": "Imma", "property": "a calculation that gave no result", "of": {"calculation": "magnetocrystalline anisotropy", "settings": {"functional": "r2SCAN", "self-consistent": false}}, "method": {"name": "magnetocrystalline anisotropy, for the crystal as relaxed in r²SCAN+U (U = 1 eV on Cr)", "program": "dft"}, "notes": ["The remaining notes are on the crystal's structure and ground state.", "A real form can lie above another if it is made at high pressure or temperature. DFT can also misrank two forms, as r²SCAN puts rutile above anatase, and hcp Co above bcc.", "In our tests on oxides, the gap in r²SCAN with a U missed measured ones by 0.5 eV on average, and was about as often too wide as too narrow.", "r²SCAN+U can choose the wrong magnetic order, or give one to a crystal that really has none."], "caution": "The crystal's structure or ground state is in some doubt; see the notes after the results.", "structure": {"cell": {"a": 10.622, "b": 13.338, "c": 6.499}, "sites": [["Cr", "4a", 0, 0, 0], ["Cr", "8g", 0.25, 0.1357, 0.25], ["As", "4e", 0, 0.25, 0.061], ["As", "8g", 0.25, 0.5742, 0.25], ["O", "8h", 0, 0.144, 0.9248], ["O", "8i", 0.1287, 0.25, 0.2199], ["O", "16j", 0.1357, 0.0184, 0.2078], ["O", "16j", 0.2146, 0.1414, 0.5452]], "relaxed_in": "r²SCAN+U (U = 1 eV on Cr)", "starting_structure": "a calculated one from the Materials Project"}, "ground_state": {"method": "r²SCAN+U", "program": "dft", "energy_above_hull_meV_per_atom": 17, "magnetic_order": "ferrimagnetic", "kind_of_order_is_decided_in_this_method": false}, "notes_on_the_results": {"notes": ["The anisotropy is not settled, since the spins' response to spin–orbit coupling comes out unstable. An unstable response may be the method's fault, or the calculated collinear order may be no minimum.", "The remaining notes are on the crystal's structure and ground state.", "The crystal lies 17 meV per atom above another structure of this formula, one from our own calculations in space group Pbcn.", "The magnetic order is undecided, since the lowest states are too close to rank with confidence.", "The gap depends on the order: in r²SCAN+U and on the same k-points, another state, with opposed spins and no net moment, has a gap that is 0.16 eV narrower."]}, "run_times": {"this_calculation": ["r²SCAN single point with force-theorem magnetic anisotropy, stopped by an error, 3 runs (36 atoms, 32 k-points, spin-polarised): 2.1 to 3.4 min each on 16 vCPUs (AMD EPYC), summing to 8.8 min."]}}